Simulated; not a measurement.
{"formula": "Zr4Au2In5", "space_group": "P2/m", "property": "plasma frequency and Fermi velocity", "method": {"name": "r²SCAN", "program": "The DFT code and BoltzTraP2 26.3.1", "known_error": "In our tests on 28 metals, its plasma frequencies missed the measured ones by 13% in the median and were mostly too high, most of all in the magnets Fe and FeSn, at 1.7 and 2.6 times the measured."}, "notes": ["BoltzTraP2 interpolated the bands from 632 irreducible k-points. The sums over the Fermi surface are at 300 K, without spin–orbit coupling. The plasma frequency is Drude's, unscreened. All electrons are taken to have one mean free path λ, which isn't calculated. Correlations that make electrons heavier are left out."], "values": {"plasma_frequency_eV": 3.24, "rms_fermi_velocity_1e5_m_per_s": 4.16, "resistivity_times_mean_free_path_1e-16_ohm_m2": 21.3, "lowest_plasma_frequency_eV": 2.08, "highest_plasma_frequency_eV": 4.57, "resistivity_times_mean_free_path_along_best_axis_1e-16_ohm_m2": 11.3, "resistivity_times_mean_free_path_along_worst_axis_1e-16_ohm_m2": 48.0}, "structure": {"cell": {"a": 7.581, "b": 3.156, "c": 9.846, "beta": 94.39}, "sites": [["Zr", "2m", 0.2339, 0, 0.5551], ["Zr", "2m", 0.3327, 0, 0.1176], ["Au", "2n", 0.438, 0.5, 0.3629], ["In", "1b", 0, 0.5, 0], ["In", "2n", 0.0594, 0.5, 0.3058], ["In", "2n", 0.3138, 0.5, 0.8396]], "relaxed_in": "r²SCAN", "starting_structure": "a calculated one from the Alexandria database"}, "ground_state": {"method": "r²SCAN", "program": "dft", "energy_above_hull_meV_per_atom": 55, "magnetic_order": "none"}, "notes_on_the_results": {"notes": ["The plasma frequency is 4.57 eV along b, 2.50 at 14° from a and 2.08 at 14° from the normal to the ab plane, with a root mean square of 3.24. On their own k-mesh, these sums have 0.49 states per eV and atom at the Fermi level.", "The resistivity times λ is 11.3 × 10⁻¹⁶ Ω m² along b, 31.9 at 9° from a and 48.0 at 9° from the normal to the ab plane, with a harmonic mean of 21.3."]}, "run_times": {"this_property": ["r²SCAN single point with band energies, 5 runs (11 atoms, 192 k-points): from 14 s (bands at 95 k-points) to 28 s (bands at 632 k-points) on 16 vCPUs (AMD EPYC), summing to 98 s.", "BoltzTraP2, band interpolation and Boltzmann transport, 3 runs (11 atoms, 7 bands): from 3 s (95 irreducible k-points) to 3 s (632 irreducible k-points) on 4 vCPUs (AMD EPYC), summing to 9 s.", "Together these used 27 vCPU-minutes."]}}